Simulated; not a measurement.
{"material": "Hf0.5Zr0.5O2 with Gd on 6.25% of the cation sites, Sc on 6.25% of the cation sites and compensating vacancies on 3.12% of the O sites, stress-free", "series": ["Hf0.5Zr0.5O2 with 2 X on cation sites, 2 Sc on cation sites and 2 anion vacancies, in a cell of 32 formula units, stress-free: the element X changes", "Hf0.5Zr0.5O2 with n Gd on cation sites, n Sc on cation sites and n anion vacancies, in a cell of 32 formula units, stress-free: the number n changes", "Fluorite oxides with 2 Gd on cation sites, 2 Sc on cation sites and 2 anion vacancies, in a cell of 32 formula units, stress-free: the host changes"], "method": "Plane-wave PAW DFT in our DFT code, with static nuclei, in a neutral periodic cell of 32 formula units, Hf14Zr14Gd2Sc2O62. Structures were searched with the learned potential PET-MAD, which also proposed the steps, and relaxed on r²SCAN+rVV10's forces at the k-point (¼, ¼, ¼). Values in r²SCAN, PBEsol and LDA are each relaxed again in that functional, on its own lattice, and HSE06's are single points on the r²SCAN+rVV10 structures. Energies, gaps and charges are taken on four k-points that include Γ, after a search for lower electronic states, which also tries spin in the main method, and in the others if the gap is narrow. A gap is between the last filled and the first empty level there, a defect's included. The smooth cutoff is centred at 570 eV, or 510 eV in HSE06. The cell's edges are free and its angles held, but for the monoclinic phase's own. The polar phase's long axis is a, its polar and spacer layers alternate along b, and its polar axis is c. Space groups are those of the pure oxides. Each phase was tested for a plateau by relaxing its atoms further, towards 0.001 eV/Å, and then its cell if they moved, and any fall of over 0.5 meV per formula unit was kept. The cations are in one fixed quasi-random arrangement. The 4f shell of Gd is held in the core. Coordinations are Hoppe's effective ones, with their weighted bond lengths. PET-MAD tried each compensating vacancy or guest anion on each site in turn, separately in each stress-free phase. With several such vacancies that reaches only a few of their arrangements, so a phase's lowest one may lie several to tens of meV per formula unit under the one that is given. The search for the tetragonal phase leans against forms in which Hf and Zr lose their eighth bond, and of two searches for a sevenfold phase, one that keeps it whole is preferred to one that half collapses. Two cells' levels are lined up by the mean electrostatic potential at their O atoms. There is no vibrational, surface or interface energy.", "known_errors": ["The checks against measurements give mean differences, for r²SCAN+rVV10 unless another method is named. Our marks were set beforehand. A value's is in brackets, and changes between compositions or stresses have to be within 50% of their size, with 80% going the right way.", "The polar phase's lattice constants, against measured ones of HfO2 with Ce, Y or Zr and of ZrO2: 0.6% off on 16 values (mark 1%). This met our marks.", "The HSE06 gap, against a film of Hf0.5Zr0.5O2: 6% too high on 1 value (mark 10%). This met our marks.", "The tetragonal phase's energy over the monoclinic's at 0 K, against the heats of that change in hot HfO2 and ZrO2: 28% too high on 2 values (mark 30%); the change is 98% off. This missed our marks.", "Whether the dopants with which one lab found a high remanent polarisation (Y, La, Sr, Ba, Nd, Sm and Er) favour polar over monoclinic HfO2, at 6.25%, more than those with a low one (Al, Ga, In, Mg, Co and Ni): 42 of 42 pairs go the right way. This met our marks. The order within either group wasn't tested.", "Which way HfO2's phases move with more Y, Sr, Ba, Mg or Ce, against experiment: 5 of 6 go the right way. This met our marks. The wrong one is Mg's.", "Other dopants weren't checked, nor the effects of vacancies or strain.", "VASP's r²SCAN+rVV10 differs by 6% on 23 energies (of 36 meV per formula unit on average).", "In undoped crystals, on 33 energies (of 47 meV per formula unit on average), the differences from the RPA are 6% for r²SCAN+rVV10, 33% for r²SCAN, 13% for PBEsol, 35% for LDA and 50% for HSE06.", "A doped cell's stress-free phases are searched twice, the second time harder. So a lower form may remain.", "Another quasi-random arrangement of the dopants changed 84 energies between phases by 24% on average, and 28 meV per formula unit at most."], "doubts": ["Some of these results are doubtful; see the notes after them."], "energy_over_the_polar_phase_meV_per_formula_unit": {"monoclinic (P2₁/c)": {"r²SCAN+rVV10": -14.6, "r²SCAN": -33.7, "PBEsol": -32.9, "LDA": -13.5, "HSE06": -45.5, "methods_agree_on_the_sign": "yes"}, "antipolar orthorhombic (Pbca)": {"r²SCAN+rVV10": -3.0, "r²SCAN": -1.2, "PBEsol": -0.8, "LDA": 2.2, "HSE06": 1.3, "methods_agree_on_the_sign": "no"}, "tetragonal (P4₂/nmc)": {"r²SCAN+rVV10": -5.3, "r²SCAN": 0.0, "PBEsol": -6.0, "LDA": -18.0, "HSE06": -0.1, "methods_agree_on_the_sign": "too close to tell"}}, "lowest_of_these": {"r²SCAN+rVV10": "monoclinic", "r²SCAN": "monoclinic", "PBEsol": "monoclinic", "LDA": "tetragonal", "HSE06": "monoclinic"}, "r²SCAN+rVV10_over_the_polar_phase_in_two_other_quasi_random_arrangements_searched_once_meV_per_formula_unit": [{"monoclinic": -38.7, "antipolar": -27.2, "tetragonal": -33.9}, {"monoclinic": -29.1, "antipolar": -4.7, "tetragonal": -8.8}], "changes": {"from": "Hf0.5Zr0.5O2, stress-free", "the monoclinic (P2₁/c) phase's energy over the polar phase's, in meV per formula unit": {"r²SCAN+rVV10": 24.3, "r²SCAN": 22.0, "PBEsol": 23.5, "LDA": 30.7, "HSE06": 20.1, "methods_agree_on_the_sign": "yes"}, "the antipolar orthorhombic (Pbca) phase's energy over the polar phase's, in meV per formula unit": {"r²SCAN+rVV10": 13.8, "r²SCAN": 11.8, "PBEsol": 13.2, "LDA": 18.1, "HSE06": 11.8, "methods_agree_on_the_sign": "yes"}, "the tetragonal (P4₂/nmc) phase's energy over the polar phase's, in meV per formula unit": {"r²SCAN+rVV10": -59.2, "r²SCAN": -56.4, "PBEsol": -56.5, "LDA": -57.2, "HSE06": -54.3, "methods_agree_on_the_sign": "yes"}, "the polar phase's gap, in eV": {"r²SCAN+rVV10": -0.27, "r²SCAN": -0.25, "PBEsol": -0.2, "LDA": -0.19, "HSE06": -0.26, "methods_agree_on_the_sign": "yes"}, "the polar phase's last filled and first empty levels, in eV": {"HSE06": [-0.01, -0.27]}}, "phases": {"polar orthorhombic (Pca2₁)": {"search": "PET-MAD relaxed 171 starts, of which 171 kept this phase, and r²SCAN+rVV10 refined 18.", "r²SCAN+rVV10": {"a_b_c_A": [5.216, 5.075, 5.11], "volume_per_cation_site_A3": 33.82, "by_element": {"Gd": {"coordination": 7.5, "bond_A": 2.353, "bader_charge_e": 2.22}, "Hf": {"coordination": 6.6, "bond_A": 2.128, "bader_charge_e": 2.72}, "Zr": {"coordination": 6.5, "bond_A": 2.138, "bader_charge_e": 2.68}, "Sc": {"coordination": 6.3, "bond_A": 2.149, "bader_charge_e": 2.13}, "O": {"coordination": 3.4, "bond_A": 2.143, "bader_charge_e": -1.36}}, "mean_anion_shifts_from_fluorite_A": {"tetragonal_along_a": 0.277, "polar_along_c": 0.186, "antipolar_along_c": 0.178}, "rms_shift_from_the_pure_phase_A": 0.26}, "r²SCAN": {"a_b_c_A": [5.236, 5.085, 5.123]}, "PBEsol": {"a_b_c_A": [5.207, 5.068, 5.103]}, "LDA": {"a_b_c_A": [5.147, 5.033, 5.061]}, "gap_eV": {"r²SCAN+rVV10": 4.31, "r²SCAN": 4.33, "PBEsol": 3.83, "LDA": 3.86, "HSE06": 5.46}, "lowest_sites_found": [{"what": "anion vacancy", "bonded_sites": ["Hf", "Sc", "Zr"], "nearest_dopant_A": 2.0, "nearest_vacancy_A": 8.9}, {"what": "anion vacancy", "bonded_sites": ["Hf", "Zr", "Zr"], "nearest_dopant_A": 3.7, "nearest_vacancy_A": 8.9}]}, "monoclinic (P2₁/c)": {"search": "PET-MAD relaxed 171 starts, of which 171 kept this phase, and r²SCAN+rVV10 refined 18.", "r²SCAN+rVV10": {"a_b_c_A": [5.324, 5.169, 5.194], "angles_deg": [90.0, 90.0, 99.4], "volume_per_cation_site_A3": 35.25, "by_element": {"Gd": {"coordination": 6.8, "bond_A": 2.288, "bader_charge_e": 2.19}, "Hf": {"coordination": 6.5, "bond_A": 2.117, "bader_charge_e": 2.71}, "Zr": {"coordination": 6.5, "bond_A": 2.136, "bader_charge_e": 2.67}, "Sc": {"coordination": 5.9, "bond_A": 2.134, "bader_charge_e": 2.12}, "O": {"coordination": 3.4, "bond_A": 2.134, "bader_charge_e": -1.36}}}, "r²SCAN": {"a_b_c_A": [5.344, 5.185, 5.201], "angles_deg": [90.0, 90.0, 99.5]}, "PBEsol": {"a_b_c_A": [5.318, 5.164, 5.188], "angles_deg": [90.0, 90.0, 99.7]}, "LDA": {"a_b_c_A": [5.268, 5.121, 5.151], "angles_deg": [90.0, 90.0, 99.7]}, "gap_eV": {"r²SCAN+rVV10": 4.06, "r²SCAN": 4.13, "PBEsol": 3.66, "LDA": 3.6, "HSE06": 5.2}, "last_filled_and_first_empty_levels'_shifts_from_the_polar_phase_eV": {"HSE06": [0.0, -0.25]}, "lowest_sites_found": [{"what": "anion vacancy", "bonded_sites": ["Hf", "Sc", "Zr"], "nearest_dopant_A": 2.0, "nearest_vacancy_A": 5.6}, {"what": "anion vacancy", "bonded_sites": ["Hf", "Hf", "Zr"], "nearest_dopant_A": 3.6, "nearest_vacancy_A": 5.6}]}, "antipolar orthorhombic (Pbca)": {"search": "PET-MAD relaxed 171 starts, of which 171 kept this phase, and r²SCAN+rVV10 refined 18.", "r²SCAN+rVV10": {"a_b_c_A": [5.229, 5.057, 5.1], "volume_per_cation_site_A3": 33.72, "by_element": {"Gd": {"coordination": 6.9, "bond_A": 2.32, "bader_charge_e": 2.21}, "Hf": {"coordination": 6.6, "bond_A": 2.126, "bader_charge_e": 2.72}, "Zr": {"coordination": 6.7, "bond_A": 2.143, "bader_charge_e": 2.68}, "Sc": {"coordination": 6.3, "bond_A": 2.139, "bader_charge_e": 2.12}, "O": {"coordination": 3.4, "bond_A": 2.14, "bader_charge_e": -1.36}}}, "r²SCAN": {"a_b_c_A": [5.241, 5.071, 5.114]}, "PBEsol": {"a_b_c_A": [5.221, 5.051, 5.092]}, "LDA": {"a_b_c_A": [5.178, 5.012, 5.049]}, "gap_eV": {"r²SCAN+rVV10": 4.18, "r²SCAN": 4.21, "PBEsol": 3.71, "LDA": 3.69, "HSE06": 5.31}, "last_filled_and_first_empty_levels'_shifts_from_the_polar_phase_eV": {"HSE06": [-0.05, -0.19]}, "lowest_sites_found": [{"what": "anion vacancy", "bonded_sites": ["Hf", "Hf", "Sc"], "nearest_dopant_A": 2.2, "nearest_vacancy_A": 3.0}, {"what": "anion vacancy", "bonded_sites": ["Hf", "Sc", "Zr"], "nearest_dopant_A": 2.0, "nearest_vacancy_A": 3.0}]}, "tetragonal (P4₂/nmc)": {"search": "PET-MAD relaxed 171 starts, of which 171 kept this phase, and r²SCAN+rVV10 refined 18.", "r²SCAN+rVV10": {"a_b_c_A": [5.091, 5.152, 5.091], "volume_per_cation_site_A3": 33.39, "by_element": {"Gd": {"coordination": 7.9, "bond_A": 2.343, "bader_charge_e": 2.22}, "Hf": {"coordination": 6.7, "bond_A": 2.135, "bader_charge_e": 2.73}, "Zr": {"coordination": 6.7, "bond_A": 2.159, "bader_charge_e": 2.69}, "Sc": {"coordination": 6.4, "bond_A": 2.143, "bader_charge_e": 2.13}, "O": {"coordination": 3.5, "bond_A": 2.156, "bader_charge_e": -1.36}}, "rms_shift_from_the_pure_phase_A": 0.21, "share_of_Hf_and_Zr_with_eight_bonds_of_those_that_vacancies_allow": 0.76}, "r²SCAN": {"a_b_c_A": [5.104, 5.172, 5.104]}, "PBEsol": {"a_b_c_A": [5.083, 5.139, 5.083]}, "LDA": {"a_b_c_A": [5.041, 5.083, 5.04]}, "gap_eV": {"r²SCAN+rVV10": 4.51, "r²SCAN": 4.52, "PBEsol": 4.0, "LDA": 3.99, "HSE06": 5.67}, "last_filled_and_first_empty_levels'_shifts_from_the_polar_phase_eV": {"HSE06": [-0.01, 0.2]}, "lowest_sites_found": [{"what": "anion vacancy", "bonded_sites": ["Hf", "Hf", "Hf", "Sc"], "nearest_dopant_A": 2.4, "nearest_vacancy_A": 6.3}, {"what": "anion vacancy", "bonded_sites": ["Hf", "Hf", "Hf", "Hf"], "nearest_dopant_A": 4.3, "nearest_vacancy_A": 6.3}]}, "non-polar orthorhombic (Pbcn)": {"search": "PET-MAD relaxed 379 starts, of which 111 kept this phase, and r²SCAN+rVV10 refined 18.", "not_found": "In r²SCAN+rVV10 it relaxed to a structure nearer to the tetragonal phase. It ended 0.37 Å rms from the pure tetragonal phase, with 3 atoms over 0.7 Å from its sites, and 21% of the way to the antipolar phase. That end lies at +5.1 meV per formula unit from the polar phase."}}, "r²SCAN+rVV10_structure_of_the_polar_phase": {"cell_A": [[10.432, 0.0, 0.0], [0.0, 10.15, 0.0], [0.0, 0.0, 10.221]], "fractional_positions": {"Gd": "0.0000 0.9973 0.0009; 0.4981 0.4981 0.5014", "Hf": "0.0154 0.0099 0.4911; 0.9827 0.2441 0.7476; 0.0098 0.5092 0.5065; 0.9888 0.7415 0.2498; 0.2647 0.2436 0.4893; 0.2666 0.7510 0.5026; 0.5089 0.2410 0.2621; 0.4875 0.2433 0.7524; 0.5151 0.5117 0.9897; 0.4819 0.7412 0.2457; 0.7304 0.0153 0.7722; 0.7639 0.2528 0.0063; 0.7656 0.2373 0.4998; 0.7622 0.7409 0.9888", "Zr": "0.9894 0.2495 0.2498; 0.0200 0.5038 0.0061; 0.0089 0.7423 0.7581; 0.2407 0.0124 0.2497; 0.2318 0.0090 0.7393; 0.2543 0.2346 0.9861; 0.2426 0.5080 0.7437; 0.2688 0.7368 0.9961; 0.5037 0.0030 0.0111; 0.5161 0.9978 0.5101; 0.7425 0.0047 0.2473; 0.7289 0.5099 0.2412; 0.7397 0.5133 0.7485; 0.7536 0.7330 0.4867", "Sc": "0.2298 0.5178 0.2719; 0.4877 0.7459 0.7479", "O": "0.1411 0.1387 0.1220; 0.1193 0.1486 0.3709; 0.1327 0.1481 0.6176; 0.1146 0.1432 0.8651; 0.1006 0.3946 0.1664; 0.1661 0.4112 0.4365; 0.0687 0.4122 0.6802; 0.1849 0.4037 0.9183; 0.1341 0.6489 0.1300; 0.1069 0.6457 0.3824; 0.1405 0.6440 0.6269; 0.1207 0.6313 0.8793; 0.0803 0.9029 0.1880; 0.1839 0.9153 0.4235; 0.0710 0.9025 0.6539; 0.1594 0.8776 0.8917; 0.3886 0.1465 0.1285; 0.3738 0.1099 0.3779; 0.3866 0.1194 0.6244; 0.3578 0.1017 0.8749; 0.3839 0.3609 0.3560; 0.3359 0.3582 0.6450; 0.4254 0.3448 0.9209; 0.3862 0.6044 0.1235; 0.3557 0.6300 0.3716; 0.3785 0.6243 0.6297; 0.3695 0.6061 0.8745; 0.3336 0.8630 0.1521; 0.4325 0.8499 0.4132; 0.3421 0.8686 0.6543; 0.4240 0.8476 0.9162; 0.6433 0.1439 0.1323; 0.6180 0.1304 0.3857; 0.6368 0.1464 0.6356; 0.6075 0.1421 0.8829; 0.5676 0.4029 0.1570; 0.6623 0.3766 0.3958; 0.5784 0.4030 0.6897; 0.6850 0.4150 0.9254; 0.6334 0.6477 0.1166; 0.6150 0.6427 0.3637; 0.6425 0.6345 0.6186; 0.6210 0.6484 0.8693; 0.5737 0.9089 0.1807; 0.6833 0.9021 0.4181; 0.6102 0.8913 0.6660; 0.6673 0.9130 0.9381; 0.8836 0.1243 0.1336; 0.8678 0.1090 0.3782; 0.8833 0.0966 0.6299; 0.8548 0.1306 0.8766; 0.8354 0.3621 0.1641; 0.9244 0.3460 0.4221; 0.8269 0.3533 0.6597; 0.9336 0.3491 0.9196; 0.8836 0.6155 0.1246; 0.8595 0.6000 0.3751; 0.8882 0.6413 0.6268; 0.8761 0.6133 0.8780; 0.8382 0.8592 0.1405; 0.9237 0.8466 0.4180; 0.8766 0.8669 0.8425"}}, "notes_on_the_results": {"doubts": ["The cell that is listed as the polar phase is strongly distorted, and lies 35% of the way to the tetragonal phase. The other energies count from it."]}, "run_times": ["one phase's search with PET-MAD, and its r²SCAN+rVV10 relaxations in our DFT code, 20 runs (94 atoms): 663 to 9,166 s each on 8 vCPUs (AMD EPYC, Intel Xeon).", "tighter r²SCAN+rVV10 relaxations of the phases in our DFT code, 12 runs (94 atoms): 57 to 345 s each on 8 vCPUs (AMD EPYC, Intel Xeon).", "r²SCAN+rVV10 single points in our DFT code, with a search for lower electronic states and Bader charges (94 atoms): 2,212 s on 8 vCPUs (Intel Xeon).", "the phases, bands and saddle relaxed again in r²SCAN, in our DFT code, with steps from PET-MAD (94 atoms): 2,773 s on 8 vCPUs (Intel Xeon).", "tighter r²SCAN relaxations of the phases in our DFT code (94 atoms): 270 s on 8 vCPUs (AMD EPYC).", "r²SCAN single points in our DFT code, with a search for lower electronic states (94 atoms): 928 s on 8 vCPUs (Intel Xeon).", "the phases, bands and saddle relaxed again in PBEsol, in our DFT code, with steps from PET-MAD (94 atoms): 877 s on 8 vCPUs (AMD EPYC).", "tighter PBEsol relaxations of the phases in our DFT code (94 atoms): 248 s on 8 vCPUs (Intel Xeon).", "PBEsol single points in our DFT code, with a search for lower electronic states (94 atoms): 302 s on 8 vCPUs (AMD EPYC).", "the phases, bands and saddle relaxed again in LDA, in our DFT code, with steps from PET-MAD (94 atoms): 1,796 s on 8 vCPUs (Intel Xeon).", "tighter LDA relaxations of the phases in our DFT code (94 atoms): 196 s on 8 vCPUs (Intel Xeon).", "LDA single points in our DFT code, with a search for lower electronic states (94 atoms): 557 s on 8 vCPUs (Intel Xeon).", "HSE06 single points in our DFT code, with a search for lower electronic states (94 atoms): 4,145 s on 16 vCPUs (Intel Xeon).", "r²SCAN+rVV10 single points in our DFT code, with a search for lower electronic states, 2 runs (94 atoms): 320 to 869 s each on 8 vCPUs (Intel Xeon).", "HSE06 single points in our DFT code, with a search for lower electronic states (94 atoms): 15 s on one H100."]}